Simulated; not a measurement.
{"capacitor": "A film of wurtzite Al₀.₇₅Y₀.₂₅N (0001), 8 cation planes thick, at the polar bulk's lattice, between Ni(111) electrodes", "model": "It's a periodic stack at 0 K, which starts as one domain with abrupt, coherent interfaces, though the search may move their outermost anions. One slab of the electrode joins the film's top to the next image's bottom, which shorts the capacitor. The cell's area is 37.3 Å², each plane has 4 of the film's cations, and the electrodes are strained onto it. The alloy is one ordered arrangement, with the same composition in every layer, and its rarer cations in zigzag chains of neighbours across the film, so its gap can differ from a random alloy's. Unless a change is named, the film starts stoichiometric, in whole bilayers. Polarisation is counted from the flat, layered form's, so it points to the metal-polar face.", "method": "Plane-wave PAW DFT in VASP 6.6.1 at 520 eV, with 4 irreducible k-points, Gaussian smearing of 0.15 eV and collinear spin. For each face the learned potential PET-MAD proposed structures, from a basin-hopping search of the registry and the outermost atoms' places, at one orientation of the electrode. Where it found several low ones, they were ranked by three DFT steps each, in a film of 6 cation planes whose middle was held as in the bulk. The whole stack's atoms and its third cell vector were then relaxed in r²SCAN+rVV10, with PET-MAD proposing the steps. Every other method is a single point on that structure. A barrier is the distance from the Fermi level to the film's band edge, extrapolated to its outermost cations along the straight line of the electrostatic potential at its middle's atoms, whose slope is the field. In a polar (001) fluorite that line is fitted with a tail from each face, which falls to 31% a plane, so its field is the one that the middle would have without the faces' distortions. r²SCAN+rVV10's edges are those of a crystal that repeats the film's middle, on a Γ-centred mesh and without spin–orbit coupling. Each other method's edges are those, moved by its difference from r²SCAN+rVV10 in the bulk. r²SCAN+rVV10, PBEsol, LDA and RPBE, whose gaps are too small, are each self-consistent in the whole stack. The values with HSE06's edges keep r²SCAN+rVV10's potential and Fermi level in the stack. The polarisation is the Berry phase of the crystal that repeats the middle, and the displacement field adds the electrons' response to the film's field, by PBEsol's optical permittivity. A layer's offset is null where it lacks a fifth or more of the bulk's anions. A contact is a pair within 1.2 times the sum of its covalent radii, and isn't a bond where anions lie between two metals.", "known_errors": "These ideal interfaces miss our marks against measured ones, which are rough, oxidised and full of defects. Our 52 barriers with HSE06's edges are a mean of 0.6 eV (28%) off, counting three that we couldn't calculate as wholly wrong, and their changes between electrodes 0.47 eV (94%), with 71% of signs right. In GaN the Fermi level always came out too near the valence band, by up to 1.2 eV. In our own tests, HSE06 in the whole stack differed from its edges alone by a mean of 0.15 eV, and by up to 0.7 (25%). An electrode twice as thick moved two stacks' barriers by up to 0.07 eV (3%), and Quantum ESPRESSO matched VASP's PBEsol barriers to a mean of 0.01 eV (under 1%). The barriers' changes on switching also miss our mark. Eight are a mean of 0.7 eV (130%) from measured ones, which is worse than guessing no change. SrRuO₃'s screening length on BaTiO₃ is 2.1 and 3.4 times two measured ones. An electrode twice as thick moved two stacks' changes by 0.05 eV (14 and 10%). Faces of nearly the same energy can have very different barriers, and the search can miss a lower one. Between HfO₂, Hf₀.₅Zr₀.₅O₂ and ZrO₂ on one electrode, beyond the usual shift between those films, 30% of the barriers differed by over 0.25 eV (14% of their mean), and the worst by 2.5 eV, which can reverse the change on switching. So such a difference may come from the face that was found, and not from the film or electrode.", "numerical_checks": "The relaxation took 7 DFT points, and left a largest force of 0.019 eV/Å. A finer k-mesh moves PBEsol's barriers by up to 0.003 eV (0.1% of its gap), and the voltage across the film from 0.379 to 0.381 V (by 0%).", "the_film's_bulk": {"lattice": "stress-free", "atoms_in_its_cell": 16, "that_cell's_r²SCAN+rVV10_edges_A": [6.498, 6.688, 5.12], "angles_deg": [90.0, 90.0, 121.0], "gaps_eV": {"r²SCAN+rVV10": 3.31, "PBEsol": 2.75, "LDA": 2.81, "RPBE": 2.88, "TASK": 4.33, "HSE06": 4.06}, "the_polar_phase's_r²SCAN+rVV10_polarisation_across_the_film_uC_per_cm2": 114.9, "its_PBEsol_optical_permittivity": 5.39}, "the_electrodes": {"crystal": "fcc Ni", "face": "Ni(111)", "r²SCAN+rVV10_bulk_a_b_c_A": [3.469, 3.469, 3.469], "principal_strains_to_fit_the_film_percent": [3.1, -0.8], "atomic_planes": 5, "atoms_in_its_first_plane": {"Ni": 7}}, "on_switching": {"about": "The downward state is the upward one inverted. Each polarity has its own lowest interfaces, so these include any change in their bonding or registry, which a real electrode may not follow. The effective screening length is ε₀ times the barrier's change over the displacement field's, and is negative where that bonding outweighs the imperfect screening.", "either_electrode": {"electron_barrier_with_the_polarisation_pointing_away_less_towards_it_eV": {"r²SCAN+rVV10": -0.42, "PBEsol": -0.38, "LDA": -0.35, "RPBE": -0.4, "the_methods_agree_in_sign": "yes", "PBEsol_on_a_finer_k-mesh": -0.38}, "r²SCAN+rVV10_effective_screening_length_A": -0.016}}, "polarised_upwards": {"outcome": "It stays polar, with 101% of the bulk's polarisation across its middle.", "between_the_outermost_cation_planes_A": 17.98, "barriers_at_the_bottom_and_top_eV": {"HSE06's edges on r²SCAN+rVV10's line-up": {"for_electrons": [1.54, 1.97], "for_holes": [2.48, 2.06]}, "r²SCAN+rVV10": {"for_electrons": [1.45, 1.87], "for_holes": [1.83, 1.41]}, "PBEsol": {"for_electrons": [1.12, 1.5], "for_holes": [1.6, 1.22]}, "LDA": {"for_electrons": [1.2, 1.56], "for_holes": [1.57, 1.22]}, "RPBE": {"for_electrons": [1.18, 1.58], "for_holes": [1.66, 1.27]}, "PBEsol_on_a_finer_k-mesh": {"for_electrons": [1.11, 1.49], "for_holes": [1.6, 1.22]}}, "upward_field_in_the_film_MV_per_cm": {"r²SCAN+rVV10": 2.3, "PBEsol": 2.1, "LDA": 2.0, "RPBE": 2.2}, "r²SCAN+rVV10_in_the_middle": {"upward_polarisation_of_its_structure_at_no_field_uC_per_cm2": 116.6, "upward_displacement_field_uC_per_cm2": 117.7, "strain_across_the_film_percent": 0.1}, "r²SCAN+rVV10_cation_planes_from_the_bottom": {"height_A": [0.0, 2.55, 5.12, 7.68, 10.24, 12.81, 15.39, 17.98], "cations'_offset_above_their_layer's_anions_A": [0.57, 0.58, 0.58, 0.58, 0.58, 0.59, 0.59, 0.61], "that_offset_in_the_bulk_A": [0.57, 0.57, 0.57, 0.57, 0.57, 0.57, 0.57, 0.57], "states_at_the_Fermi_level_per_eV_and_cation": [0.021, 0.0028, 0.00027, 7.4e-05, 0.00016, 0.00087, 0.0082, 0.029], "cations'_mean_Bader_charge_e": [2.27, 2.28, 2.28, 2.28, 2.28, 2.28, 2.28, 2.16]}, "r²SCAN+rVV10_interfaces": {"bottom": {"outermost_cations_to_the_electrode's_first_plane_A": 2.37, "that_plane's_buckling_A": 0.26, "outermost_non-metals'_heights_beyond_those_cations_A": {"N": [0.14, 0.58, 0.7, 0.87]}, "contacts_from_the_film_to_the_electrode": [{"pair": "N–Ni", "per_nm2": 21.5, "shortest_and_mean_A": [2.02, 2.09]}, {"pair": "Al–Ni", "per_nm2": 13.4, "shortest_and_mean_A": [2.52, 2.63]}, {"pair": "Y–Ni", "per_nm2": 10.7, "shortest_and_mean_A": [2.73, 3.05]}], "Bader_charge_of_the_electrode's_nearer_half_e_per_nm2": 2.43, "outermost_non-metals'_mean_Bader_charges_e": {"N": -1.97}, "mean_moment_in_the_electrode's_first_plane_muB": 0.79, "search": "PET-MAD relaxed 192 structures, and DFT tried 3. In J/m² over the chosen one they had 0.00, 0.22, 0.23 in r²SCAN+rVV10, roughly, and 0.00, 0.19, 0.23 on PET-MAD."}, "top": {"outermost_cations_to_the_electrode's_first_plane_A": 2.27, "that_plane's_buckling_A": 0.53, "outermost_non-metals'_heights_beyond_those_cations_A": {"N": [-0.77, -0.77, -0.74, -0.15]}, "contacts_from_the_film_to_the_electrode": [{"pair": "N–Ni", "per_nm2": 2.7, "shortest_and_mean_A": [2.15, 2.15]}, {"pair": "Al–Ni", "per_nm2": 18.8, "shortest_and_mean_A": [2.4, 2.6]}, {"pair": "Y–Ni", "per_nm2": 18.8, "shortest_and_mean_A": [2.56, 3.24]}], "Bader_charge_of_the_electrode's_nearer_half_e_per_nm2": -5.01, "outermost_non-metals'_mean_Bader_charges_e": {"N": -2.23}, "mean_moment_in_the_electrode's_first_plane_muB": 0.6, "search": "PET-MAD relaxed 192 structures, and DFT tried 4. In J/m² over the chosen one they had 0.00, 0.19, 0.25, 0.24 in r²SCAN+rVV10, roughly, and 0.00, 0.22, 0.25, 0.32 on PET-MAD."}}, "r²SCAN+rVV10_structure": {"formula": "Y8N32Al24Ni35", "cell_A": [[6.498, 0.0, 0.0], [-3.441, 5.734, 0.0], [2.333, 1.818, 30.612]], "only_these_atoms_are_printed": "those from 0.7 Å inside the outermost cations' planes to 3.7 Å outside", "atoms_x_y_z_A": "Ni 1.83 3.58 -2.46; Ni -0.15 5.09 -2.44; Ni 5.52 0.39 -2.43; Ni -2.49 4.41 -2.41; Ni -0.43 2.79 -2.37; Ni 3.66 1.89 -2.25; Ni 1.39 1.04 -2.20; N 3.11 3.44 -0.87; N 4.63 1.03 -0.70; N -0.20 3.83 -0.58; N 1.55 0.95 -0.14; Al 1.42 2.80 -0.08; Al 4.74 2.82 -0.03; Al -0.29 5.73 -0.01; Y 2.78 5.47 0.12; N 6.43 0.01 17.84; Al 0.01 3.93 17.88; Y 1.82 1.13 17.96; Al 4.88 1.10 18.03; Al 3.24 3.87 18.07; Ni 6.18 0.04 19.97; Ni 0.38 4.98 20.26; Ni -1.88 4.14 20.26; Ni 4.20 1.70 20.26; Ni 0.01 2.54 20.26; Ni 2.32 3.30 20.29; Ni 1.95 0.88 20.50"}}, "run_times": ["r²SCAN+rVV10 relaxation of the film's bulk crystal in VASP (16 atoms): 2,706 s on 32 vCPUs (AMD EPYC).", "r²SCAN+rVV10, PBEsol, LDA, RPBE, TASK band edges of the film's bulk crystal in VASP (16 atoms): 97 s on 32 vCPUs (AMD EPYC).", "HSE06 band edges of the film's bulk crystal in VASP (16 atoms): 1,604 s on 32 vCPUs (AMD EPYC).", "r²SCAN+rVV10 Berry phases and PBEsol optical permittivity of the film's bulk crystal in VASP (16 atoms): 732 s on 32 vCPUs (AMD EPYC).", "r²SCAN+rVV10 relaxation of an electrode's bulk crystal in VASP (4 atoms): 412 s on 16 vCPUs (AMD EPYC).", "search for an interface's structure with the learned potential PET-MAD, 2 runs (67 atoms): 378 to 446 s each on 32 vCPUs (AMD EPYC).", "first relaxation of a capacitor with the learned potential PET-MAD, 7 runs (83 to 99 atoms): 16 to 23 s each on 8 vCPUs (AMD EPYC).", "r²SCAN+rVV10 relaxation of a capacitor in VASP, with steps from PET-MAD, 7 runs (83 to 99 atoms): 2,239 to 5,353 s each on 32 vCPUs (AMD EPYC, Intel Xeon).", "r²SCAN+rVV10 single point of a capacitor in VASP, with Bader charges by critic2 (99 atoms): 1,818 s on 32 vCPUs (Intel Xeon).", "PBEsol, LDA, RPBE single points of a capacitor in VASP (99 atoms): 1,929 s on 32 vCPUs (Intel Xeon).", "PBEsol single point of a capacitor in VASP (99 atoms): 1,673 s on 32 vCPUs (Intel Xeon).", "single points of a capacitor in VASP, with no result: 1,569 s on 32 vCPUs (Intel Xeon).", "r²SCAN+rVV10 band edges and Berry phase of a crystal that repeats the film's middle in VASP (16 atoms): 94 s on 32 vCPUs (Intel Xeon)."]}